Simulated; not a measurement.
{"formula": "SrZn2As2", "space_group": "P-3m1", "property": "point defect", "of": {"defect": "C on As's site"}, "method": {"name": "HSE06 supercell at one k-point, with the atoms held where r²SCAN left them after a search in PBEsol, and corrected for its size", "program": "VASP 6.6.1, with our DFT code for the band gap and the permittivities, and pydefect 0.10.1 for the correction", "known_error": "Only two deep acceptors' levels were checked, which were 0.06 and 0.13 eV deeper than measured."}, "notes": ["Charges from +1 to −1 were calculated, in a supercell of 50 atoms whose images lie 10.3 Å apart. There, at one mean-value k-point, away from Γ, VASP relaxed eight defect structures with PBEsol, and then, with r²SCAN, the best at each charge that the defect held. A relaxation stops, often at its first step in the second functional, once it is predicted to gain under 4 meV more in the first or 8 meV in the second, and that gain is counted. One that runs out of steps may have up to 50 meV left. The size correction (after Kumagai and Oba) uses a static permittivity of 17 to 20 by axis.", "Only the nearest neighbours are listed, so longer bonds may be left out.", "A shallow level's depth isn't the hybrid's own, since the model takes its mass and permittivity from the study in r²SCAN."], "caution": "Some of these results are doubtful; see the notes after them.", "structure": {"cell": {"a": 4.214, "c": 7.271}, "sites": [["Sr", "1a", 0, 0, 0], ["Zn", "2d", "1/3", "2/3", 0.3713], ["As", "2d", "1/3", "2/3", 0.7278]], "relaxed_in": "r²SCAN", "starting_structure": "a calculated one from the Materials Project"}, "values": {"host_band_gap_eV": 1.14, "stable_charges": [0, -1], "transition_levels": [{"charges": "0/-1", "above_valence_band_eV": 0.01, "below_conduction_band_eV": 1.13, "kind": "shallow acceptor"}]}, "ground_state": {"method": "r²SCAN", "program": "our DFT code", "energy_above_hull_meV_per_atom": 0, "magnetic_order": "none"}, "notes_on_the_results": {"notes": ["VASP then ran HSE06 on two of the defect's structures and on the perfect cell, with the atoms held. Those are the states that were stable in r²SCAN or might become so, and the hybrid hasn't tested any other charge. The valence-band top is the perfect cell's highest level, moved by r²SCAN's step from its k-point to the true top, and the gap of 1.1 eV is HSE06's by our DFT code.", "As the Fermi level rises through the gap, the defect's charge goes from 0 to −1. (0/−1) is shallow: no deeper state of its hole was found, and a hydrogen-like model with a calculated band mass of 0.37 free-electron masses binds it by roughly 0.015 eV. No positive state was found to be stable in the gap.", "Counting from the valence-band top, the study from r²SCAN's energies, in the same gap, has (0/−1) shallow, about 0.015 eV from the valence-band top by a hydrogen-like model.", "At a charge of −1, it has 4 Zn at 2.09 to 2.32 Å and 3 Sr at 2.98 to 3.08 Å, where As had 4 Zn at 2.54 to 2.59 Å and 3 Sr at 3.14 Å.", "In HSE06 some of the charge is in a band at a charge of 0, so that state is left out.", "These further numbers aren't settled. A state at a charge of 0 isn't counted, since some of the charge is in a band. If it is counted, then by HSE06's own states, at 0 and −1, (0/−1) lies 0.16 eV inside the valence band. The energy of so spread a hole depends on the cell. At its one k-point, the perfect crystal's highest filled level lies 0.43 eV below the valence-band top, and the hole gains up to 0.12 eV by exchange with itself.", "The remaining notes are on the crystal's structure and ground state.", "Learned potentials relaxed some other structures of this formula and put them higher, and DFT didn't calculate them, so one may still be lower.", "At its size, the gap in r²SCAN is typically 20 to 40% too narrow, by our tests, and can be under half the real one."]}, "run_times": {"this_property": ["Our DFT code, r²SCAN single point (5 atoms, 144 k-points): 5 s on 4 vCPUs (Intel Xeon 6975P-C).", "Our DFT code, HSE06 single point with band energies (5 atoms, 196 k-points, bands at 2 k-points): 94 s on 16 vCPUs (AMD EPYC 7R43).", "Our DFT code, r²SCAN single point with band energies (5 atoms, 196 k-points, bands at 4 k-points): 3 s on 4 vCPUs (Intel Xeon 6975P-C).", "Our DFT code, r²SCAN DFPT Γ-point phonons, permittivity and Born charges with their ground state (5 atoms, 375 k-points, further k-points of its own for the field's response): 43 s on 16 vCPUs (AMD EPYC).", "pydefect, finite-size charge corrections, 8 runs: 2 to 4 s each on 4 vCPUs, summing to 25 s.", "Its runs, timed or not, include those on the perfect crystal, and the semilocal search for the defect's structures."]}}